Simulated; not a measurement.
{"formula": "CsKO", "space_group": "R3m", "property": "refractive index and optical absorption", "method": {"name": "r²SCAN+rVV10 by independent particles, moved to HSE06's gap, without excitons, local fields, phonons or spin–orbit coupling", "program": "dft", "known_error": "In our tests on 54 crystals with direct gaps over 1.2 eV, it missed the refractive index measured below the gap by 3% on average, while Abbe numbers were about a quarter too high, and absorption near the edge was often only half the measured."}, "notes": ["The onsets share the error of HSE06's gap. In our tests on 150 semiconductors to which it gave 1 to 4 eV, HSE06 missed the measured gap by 0.3 eV on average, and was up to about 1 eV too narrow in ionic ones.", "The remaining notes are on the crystal's structure and ground state.", "The gap in r²SCAN+rVV10 is typically 20 to 30% too narrow, by our tests."], "caution": "Some of these results are doubtful; see the notes after them.", "values": {"refractive_index_at_long_wavelengths": 1.88, "electronic_permittivity": 3.52, "refractive_index_at_589_nm": 1.97, "refractive_index_at_589_nm_by_polarisation": {"across c": 1.98, "along c": 1.96}, "birefringence_at_long_wavelengths": 0.014, "birefringence_at_589_nm": 0.023, "abbe_number": null, "onset_of_direct_absorption_at_1_per_μm_eV": 3.15, "onset_above_band_gap_eV": 0.6, "onset_of_direct_absorption_at_10_per_μm_eV": 3.95, "direct_absorption_at_589_nm_per_μm": 0, "efficiency_of_an_ideal_solar_cell_0.5_μm_thick_by_direct_absorption_percent": 2.4}, "structure": {"cell": {"a": 4.223, "c": 15.667}, "sites": [["Cs", "3a", 0, 0, 0], ["K", "3a", 0, 0, 0.4918], ["O", "3a", 0, 0, 0.7614]], "relaxed_in": "r²SCAN+rVV10", "starting_structure": "a calculated one from the Open Quantum Materials Database"}, "ground_state": {"method": "r²SCAN+rVV10", "program": "dft", "energy_above_hull_meV_per_atom": 46, "magnetic_order": "none"}, "notes_on_the_results": {"notes": ["Every transition is moved up by 0.86 eV, which makes the least direct gap 3.13 eV, as in HSE06. The band gap in HSE06 is 2.55 eV, and without phonons nothing is absorbed between the two.", "The transition across r²SCAN+rVV10's least direct gap, at Γ, is allowed: its Kane energy 2|p|²/m is 1.84 eV, as a mean over polarisations (2.8 across c and 0.00 along c). That is summed over the 2 transitions within about 0.03 eV of the lowest.", "Some polarisation reaches 1 per μm at 3.14 eV, and at 3.43 eV all of them do, a spread of 0.29 eV. By axis, it is first reached at 3.14 eV across c and 3.43 eV along c.", "Up to 10 eV, the mean ε₂, smoothed by 0.1 eV, has peaks of 7.8 at 4.4 eV, 2.9 at 6.4 eV and 1.9 at 8.6 eV.", "The mean index rises by 0.0878 from 656 to 486 nm, for an Abbe number of 11.1, which doesn't count, since with phonons the crystal would absorb some of that light across its indirect gap.", "Sunlight (AM1.5G) offers 5.6 mA/cm² above the band gap of 2.55 eV, of which a film 500 nm thick on a mirror, with no reflection at its front, absorbs 1.2 by direct transitions. With only the radiative loss of a perfect absorber with that gap, a film's efficiency would be 2.4%. With so indirect a gap a real film also absorbs with a phonon's help, as silicon does, and could be far more efficient.", "The remaining notes are on the crystal's structure and ground state.", "The crystal's strongest bonds, judged by their lengths, formed layers before its relaxation, and now form a three-dimensional network.", "An estimate puts this formula's other structure higher. It rests on a stored DFT result in the DFT code's r²SCAN, shifted by a fit to the scale of the DFT code's r²SCAN+rVV10. Only the shift depends on a structure that a learned potential relaxed."]}, "run_times": {"this_property": ["HSE06 single point (3 atoms, 128 k-points): 11 s on 16 vCPUs (Intel Xeon).", "r²SCAN+rVV10 single point with independent-particle optics (3 atoms, 245 k-points, 28 bands, k·p interpolation between the k-points): 18 s on 4 vCPUs (Intel Xeon).", "r²SCAN+rVV10 single point with independent-particle optics (3 atoms, 245 k-points, 1 k-point for the optics, 7 empty bands): 15 s on 4 vCPUs (Intel Xeon).", "Together these used 5.1 vCPU-minutes."]}}